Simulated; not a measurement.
{"formula": "BaMgIn6", "space_group": "P4/mmm", "property": "plasma frequency and Fermi velocity", "method": {"name": "r²SCAN", "program": "The DFT code and BoltzTraP2 26.3.1", "known_error": "In our tests on 28 metals, its plasma frequencies missed the measured ones by 13% in the median and were mostly too high, most of all in the magnets Fe and FeSn, at 1.7 and 2.6 times the measured."}, "notes": ["BoltzTraP2 interpolated the bands from 10491 irreducible k-points. The sums over the Fermi surface are at 300 K, without spin–orbit coupling. The plasma frequency is Drude's, unscreened. All electrons are taken to have one mean free path λ, which isn't calculated. Correlations that make electrons heavier are left out."], "structure": {"cell": {"a": 5.169, "c": 8.684}, "sites": [["Ba", "1a", 0, 0, 0], ["Mg", "1b", 0, 0, 0.5], ["In", "2h", 0.5, 0.5, 0.162], ["In", "4i", 0, 0.5, 0.327]], "relaxed_in": "r²SCAN", "starting_structure": "a calculated one from the Alexandria database"}, "values": {"plasma_frequency_eV": 4.38, "rms_fermi_velocity_1e5_m_per_s": 8.46, "resistivity_times_mean_free_path_1e-16_ohm_m2": 23.2, "lowest_plasma_frequency_eV": 3.2, "highest_plasma_frequency_eV": 4.87, "resistivity_times_mean_free_path_along_best_axis_1e-16_ohm_m2": 19.5, "resistivity_times_mean_free_path_along_worst_axis_1e-16_ohm_m2": 37.3}, "ground_state": {"method": "r²SCAN", "program": "dft", "energy_above_hull_meV_per_atom": 30, "magnetic_order": "none"}, "notes_on_the_results": {"notes": ["The plasma frequency is 4.87 eV in the ab plane and 3.20 along c, with a root mean square of 4.38. On their own k-mesh, these sums have 0.30 states per eV and atom at the Fermi level.", "The resistivity times λ is 19.5 × 10⁻¹⁶ Ω m² in the ab plane and 37.3 along c, with a harmonic mean of 23.2."]}, "run_times": {"this_property": ["r²SCAN single point with band energies (8 atoms, 192 k-points, bands at 50 k-points): 14 s on 4 vCPUs (AMD EPYC).", "r²SCAN single point with band energies, 16 runs (8 atoms, 192 k-points): from 7 s (bands at 105 k-points) to 51 s (bands at 2,623 k-points) on 16 vCPUs (AMD EPYC), summing to 6.5 min.", "BoltzTraP2, band interpolation and Boltzmann transport, 5 runs (8 atoms, 5 bands): from 7 s (50 irreducible k-points) to 23 s (1,456 irreducible k-points) on 4 vCPUs (AMD EPYC), summing to 56 s.", "BoltzTraP2, band interpolation and Boltzmann transport, 2 runs (8 atoms, 5 bands): 91 s (3,861 irreducible k-points) and 9.5 min (10,491 irreducible k-points) on 32 vCPUs (AMD EPYC).", "Together these used 7.7 vCPU-hours."]}}